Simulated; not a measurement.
{"formula": "Na2ZnMnO4", "space_group": "P2/m", "property": "band gap", "method": {"name": "HSE06, without phonons or spin–orbit coupling", "program": "dft", "known_error": "In our tests on 44 magnetic insulators of 3d metals, HSE06 missed the measured gap, mostly an edge of absorption, by 0.7 eV on average, and was usually too wide."}, "notes": ["Whether the gap is direct is judged in the zone of the magnetic cell, which is twice as large as the crystal's primitive cell and folds its bands.", "The remaining notes are on the crystal's structure and ground state.", "r²SCAN+U can choose the wrong magnetic order, or give one to a crystal that really has none."], "structure": {"cell": {"a": 5.282, "b": 2.959, "c": 5.562, "beta": 108.98}, "sites": [["Na", "1a", 0, 0, 0], ["Na", "1e", 0.5, 0.5, 0], ["Zn", "1f", 0, 0.5, 0.5], ["Mn", "1g", 0.5, 0, 0.5], ["O", "2m", 0.2593, 0, 0.6949], ["O", "2n", 0.2923, 0.5, 0.2989]], "relaxed_in": "r²SCAN+U (U = 1.7 eV on Mn)", "starting_structure": "a calculated one from the Alexandria database"}, "values": {"band_gap_eV": 2.22, "gap_type": "indirect", "least_direct_gap_eV": 2.72, "sizes_of_the_largest_moments_within_atomic_spheres_μB": {"Mn": 2.71}}, "ground_state": {"method": "r²SCAN+U", "program": "dft", "energy_above_hull_meV_per_atom": 26, "band_gap_eV": 0.94, "magnetic_order": "antiferromagnetic"}, "run_times": {"this_property": ["HSE06 single point with band energies (16 atoms, 48 k-points, bands at 8 k-points, spin-polarised): 35 s on 16 vCPUs (Intel Xeon)."]}}